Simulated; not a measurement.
{"formula": "SrScSi4N7", "space_group": "P6_3mc", "property": "vacancy", "of": {"defect": "N vacancy", "site": ["N", "6c", 0.4921, 0.5079, 0.7393], "charge": 0}, "method": {"name": "r²SCAN supercell, relaxed in a fixed cell", "program": "dft", "known_error": "In 25 pure metals the vacancy's energy was 0.3 eV from the measured one on average and up to 1.1 eV off, and five vacancies other than O's in compounds with a gap were 0.2 to 1.1 eV too low; no alloy or metallic compound was checked, and of magnetic compounds only two oxides, whose O vacancies were 0.3 and 0.9 eV too high."}, "notes": ["It is in a supercell of 78 atoms that repeats every 10.2 Å.", "In the compound the chemical potential of N is at most its element's, and wherever it is lower, the vacancy costs less by as much.", "Only the neutral defect was calculated, though in a crystal with a gap a charged one may cost less.", "An element's sites are numbered in the order in which the structure lists them.", "The remaining notes are on the crystal's structure and ground state.", "The gap in r²SCAN is typically 20 to 30% too narrow, by our tests."], "structure": {"cell": {"a": 5.898, "c": 9.603}, "sites": [["Sr", "2b", "1/3", "2/3", 0], ["Sc", "2b", "1/3", "2/3", 0.3727], ["Si", "2a", 0, 0, 0.4463], ["Si", "6c", 0.1737, 0.8263, 0.6826], ["N", "2a", 0, 0, 0.2546], ["N", "6c", 0.1572, 0.8428, 0.5051], ["N", "6c", 0.4921, 0.5079, 0.7393]], "relaxed_in": "r²SCAN", "starting_structure": "a calculated one from the Materials Cloud three-dimensional crystals database, as copied in the data set Massive Atomic Diversity"}, "values": {"formation_energy_with_its_atom_put_in_its_element_eV": 4.75, "the_same_with_no_atom_moved_eV": 5.02, "element_as": "N₂ molecules", "change_of_net_moment_muB": 1.0}, "ground_state": {"method": "r²SCAN", "program": "dft", "energy_above_hull_meV_per_atom": 0, "magnetic_order": "none"}, "notes_on_the_results": {"notes": ["Of the sites that DFT relaxed, the cheapest is N3.", "Relaxing moves the nearest atoms: 2 Si by 0.07 Å inwards.", "The crystal's gap in r²SCAN is 3.56 eV, and the vacancy leaves 1.0 electrons in it, about 1.9 eV above the valence band, and 1.0 empty states in it, about 3.0 eV above the valence band. Further empty levels lie down to about 0.2 eV under the conduction band.", "A learned potential (PET-OMat) gave DFT its first guesses, and found no other low minimum by pushing the atoms around this vacancy. Also relaxed: N2, at the same energy (its largest move is Si's 0.31 Å and its highest filled level lies about 2.0 eV above the valence band). A further site was relaxed only with that potential, which puts N1 higher, though it can misrank them."]}, "run_times": {"this_property": ["The learned potential PET-OMat, relaxations of a supercell with a vacancy (77 atoms, 3 defect positions): 55 s on 16 vCPUs (Intel Xeon).", "r²SCAN relaxation in a fixed cell, 7 runs (2×2×2 k-mesh): from 20 s (78 atoms, 5 steps) to 52 s (77 atoms, spin-polarised, 6 steps) on 16 vCPUs (AMD EPYC), summing to 4.2 min.", "r²SCAN single point, 10 runs (77 atoms, spin-polarised): from 24 s (2×2×2 k-mesh) to 71 s (25 k-points) on 16 vCPUs, summing to 6.1 min.", "r²SCAN single point, 2 runs (26 atoms): 11 s (24 k-points) and 17 s (75 k-points) on 4 vCPUs (AMD EPYC).", "Together these used 3.0 vCPU-hours.", "Its runs, timed or not, include those on the perfect crystal, but not any shared ones behind its element's energy."]}}